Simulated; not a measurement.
{"formula": "Cs2PdSb2", "space_group": "Cmcm", "property": "lattice thermal conductivity", "of": {"temperature_K": 600}, "method": {"name": "the phonons' Boltzmann equation with three-phonon, four-phonon and isotope scattering, and wave-like tunnelling between branches, on forces from r²SCAN+rVV10", "program": "The DFT code, phono3py 4.13 and FourPhonon 1.3, with our own scripts for the force constants", "known_error": "In our tests near 300 K, some in PBEsol, crystals that were too anharmonic for this method or had imaginary modes came out at 0.3 to 4 times the measured value."}, "notes": ["The crystal is taken as perfectly ordered, and any mixing of its elements on one kind of site, as in a solid solution, would usually lower the conductivity, and greatly if their masses differ widely.", "An element's sites are numbered in the order in which the structure lists them.", "Wavevectors q are in the reciprocal axes of the conventional cell. After ≡ comes the shortest equivalent one.", "The values leave out spin–orbit coupling.", "The remaining notes are on the crystal's structure and ground state.", "Without spin–orbit coupling, a narrow gap in r²SCAN+rVV10 of a compound of Sb, Te, Hg or Tl can be too wide as well as too narrow."], "caution": "Some of these results are doubtful; see the notes after them.", "values": {"conductivity_W_per_m_K": null}, "structure": {"cell": {"a": 7.532, "b": 15.06, "c": 6.772}, "sites": [["Cs", "4c", 0, 0.1988, 0.25], ["Cs", "4c", 0, 0.6036, 0.25], ["Pd", "4a", 0, 0, 0], ["Sb", "8g", 0.1851, 0.8992, 0.25]], "relaxed_in": "r²SCAN+rVV10", "starting_structure": "a calculated one from the Materials Project"}, "ground_state": {"method": "r²SCAN+rVV10", "program": "dft", "energy_above_hull_meV_per_atom": 0, "magnetic_order": "none"}, "notes_on_the_results": {"notes": ["The conductivity isn't settled, since in displacements as large as thermal motion's at 600 K the cubic forces are 35.4% of the harmonic ones, and we trust force constants of the lattice at rest only up to 30%. The fitted force constants give no imaginary phonon.", "Its phonons' widths are on average 15.5% of their frequencies, counting none as over 100%, where we trust this perturbation theory only up to 8%. Without four-phonon scattering, whose calculated rates are unsure once they are so high, the mean width would be 6.8%. The solution itself came to 0.23 W/(m K), as a mean over directions. That and the figures below may be far off, and count as no values. In our tests, crystals that were too anharmonic mostly came out at 0.4 to 0.9 times their measured conductivities, but CuI at 4 times. The force constants were fitted to the forces in 128 randomly displaced supercells, with Born charges found by perturbation theory with r²SCAN.", "By direction, the solution came to 0.21 W/(m K) along a, 0.19 along b and 0.28 along c.", "The heat capacity is 1.07 MJ/(m³ K). In displacements as large as classical thermal motion's, the cubic forces are 35% of the harmonic ones. The strongest bonds set that figure, which says little of a loosely held atom. Over all the modes, most of which carry little heat, the phonons' widths are on average 15.5% of their frequencies, and would be 6.8% without four-phonon scattering. Four-phonon collisions make 37% of the scattering of those that carry the heat.", "Half of the heat is carried by phonons below 21 cm⁻¹, and nine tenths below 167, in a spectrum that reaches 228 and whose widest gap runs from 136 to 150. Half is carried by free paths of over 2.3 nm, in modes that hold 1.2% of the heat capacity. Half is carried by phonons that are faster than 1.2 km/s, and half by those that live longer than 2.0 ps. These medians follow whichever modes still carry the heat, so more scattering can raise them.", "By frequency, in steps of 20 cm⁻¹ from zero, the shares of the heat are 49, 20, 10, 5, 1, 3, 1, 1, 5 and 5%, with 2% above 200. By branch, counted from the lowest at each wavevector, the first 6 carry 17, 21, 23, 4, 2 and 1%, and the other 24 together 32%.", "These are the 8 modes with the largest shares of the heat on this mesh of 990 wavevectors, each with its number of equivalent wavevectors, its frequency, speed and lifetime, and their joint share: branch 1 at q = (0, 1/5, 0), ×2, 6 cm⁻¹, 1.3 km/s, 67 ps, 3.4%; branch 3 at q = (0, 0, 1/11), ×2, 12 cm⁻¹, 2.6 km/s, 13 ps, 2.9%; branch 3 at q = (0, 1/5, 1/11), ×4, 16 cm⁻¹, 2.4 km/s, 8.7 ps, 2.9%; branch 2 at q = (0, 0, 1/11), ×2, 6 cm⁻¹, 1.4 km/s, 47 ps, 2.8%; branch 3 at q = (0, 1/5, 0), ×2, 10 cm⁻¹, 2.2 km/s, 16 ps, 2.4%; branch 3 at q = (1/9, 0, 0), ×2, 11 cm⁻¹, 2.1 km/s, 12 ps, 1.9%; branch 2 at q = (1/9, 1/5, 1/11), ×8, 12 cm⁻¹, 1.4 km/s, 7.4 ps, 1.5%; branch 3 at q = (1/9, 1/5, 0), ×4, 16 cm⁻¹, 2.2 km/s, 5.0 ps, 1.5%. The modes nearest Γ also stand for the longer waves that the mesh misses, so their shares, and those of the lowest frequencies, depend on the mesh. The four-phonon rates are sampled at random, so the lifetime and share of a mode that is scattered mostly that way can be far off.", "It would be 45% higher without four-phonon scattering, the same with one isotope of each element, and the same by relaxation times, which treat every collision as resisting the flow. Tunnelling between modes gives 46% of it, or 0.10 W/(m K), which is left out of the shares of the heat above. Our own correction for the longest sound waves, which phono3py's mesh samples poorly, gives 6% of the conductivity. In grains of 100 nm, whose walls scatter every phonon, it is 0.21 W/(m K), or 91% as much. That includes 0.10 W/(m K) of tunnelling, which was calculated again with the walls' scattering added to the modes' widths. Of the heat in those grains, tunnelling aside, half is carried below 24 cm⁻¹ and nine tenths below 168, and the lowest three branches carry 57%. With tunnelling, the conductivity within such a grain is 0.20 W/(m K) along a, 0.17 along b and 0.27 along c. Tunnelling isn't calculated again for the mean values without four-phonon scattering and with one isotope of each element, but is held at 0.10 W/(m K).", "By the fitted force constants, the lowest optical mode at Γ is 35 cm⁻¹, with 51% of its kinetic energy on Cs (43% on Cs2) and 49% on Sb; and the lowest mode of the waves that double the cell, at the zone-boundary point q = (1, 0, 0) ≡ (0, 1, 0), is 12 cm⁻¹, with 56% of its kinetic energy on Cs (30% on Cs2 and 26% on Cs1), 28% on Sb and 15% on Pd. Under 40 cm⁻¹ the fit can be off by tens of cm⁻¹, and can hide a weak instability. A mode can be low because its atoms are heavy, so these shares needn't show which atom is held most loosely.", "At 600 K its phonons are strongly damped. Heat then also shifts their frequencies, which is left out, and can change the value by a third or more.", "A separate calculation of its harmonic spectrum, by frozen waves, found no imaginary mode at its own wavevectors."]}, "run_times": {"this_property": ["Drawing of randomly displaced supercells: 1 s on 4 vCPUs (AMD EPYC).", "r²SCAN+rVV10 single point, 132 runs: from 8 s (30 atoms, 6 k-points) to 28 s (50 atoms, 9 k-points) on 16 vCPUs, summing to 34 min.", "r²SCAN DFPT permittivity and Born charges with their ground state (10 atoms, 72 k-points, 7×7×7 k-mesh for the density and further k-points of its own for the field's response): 90 s on 16 vCPUs (AMD EPYC).", "phono3py and FourPhonon, phonon Boltzmann transport with three-phonon scattering and randomly sampled four-phonon processes, after a fit of force constants to given forces (10 atoms, 990 three-phonon q-points): 4.3 min on 16 vCPUs (AMD EPYC).", "Together these used 11 vCPU-hours."]}}